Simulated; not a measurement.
{"material": "CrCo₂Ga on 4H-SiC(000-1)", "family": "contacts to silicon carbide", "design": {"semiconductor": "4H-SiC", "face": "(000-1)", "contact": "CrCo2Ga"}, "method": "Our DFT code. The contact is strained by up to 7% to fit the semiconductor's face, in up to eight orientations. For each, the learned potential PET-MAD searches where the two crystals end and how their outer atoms lie. Cells are ranked by its interface energy plus its energy for straining 1 nm of the contact. The lowest four, of those within 0.4 J/m² of the lowest, are relaxed in r²SCAN with PAW at 480 eV. Each alternates semiconductor and contact, with no vacuum and two interfaces, which are searched separately. Unless the face is polar, its barrier is the mean of the two. The electrostatic potential in the semiconductor's middle places the bulk's HSE06 band edges against r²SCAN's Fermi level, and the result is the mean over the cells. A cell's k-mesh is shifted to leave out the zone's centre and its other high-symmetry points, so that r²SCAN's narrow gap holds the Fermi level back less. VASP supplied the edges' small steps from the k-mesh to the true extrema, and the valence edge's rise by spin–orbit coupling.", "check_against_measurements": {"summary": "This method failed its comparison with measurements on such contacts. Against 8 published barriers of cleanly laid or reacted contacts on bare 6H-SiC, it was 0.39 eV off (root mean square), and 0.18 eV too high on average. Seven more, on oxygen-covered 3C-SiC, were 0.71 eV too low. Over all 15, the difference between two contacts was 0.51 eV off, which is worse than the 0.41 eV of predicting none, and had the right sign in only 12 of 23 pairs that differ by 0.2 eV or more. Most compounds, and interface energies, are unchecked. The calculated gaps are 0.11 to 0.14 eV under the measured ones in Hara's thesis (Kyoto University). So these values are this method's, and aren't known to be a real contact's.", "properties": {}}, "no_result": "1 of its 1 cells gave no result, as their electrons didn't reach self-consistency, their distances or energies were impossible, or their runs were lost.", "run_times": ["structure search with the learned potential PET-MAD (181 atoms): 822 s on 16 vCPUs (AMD EPYC)."]}